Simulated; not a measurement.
{"formula": "BaCaV2O7", "space_group": "Pnma", "property": "infrared spectrum", "method": {"name": "r²SCAN, from the harmonic vibrations at Γ and the Born charges", "program": "dft", "known_error": "In our tests of r²SCAN on 200 measured infrared and Raman lines of 41 crystals, half of the frequencies were within 1.6% and nine in ten within 7%, soft ones worst, but no intensity was compared with a measurement."}, "notes": ["By symmetry, the optical modes are 20Ag + 13B1g + 20B2g + 13B3g, seen in Raman spectra alone; 19B1u + 12B2u + 19B3u, seen in infrared spectra alone; and 13Au, seen in neither.", "Only a few kinds of bond are examined in naming a mode's motion, so it may also stretch others.", "The lines are at their harmonic, transverse frequencies. Stability away from Γ wasn't calculated. Intensities are areas, averaged over directions and for a mole of the formula as it's written. A relative one has the largest as 100, and is null where symmetry forbids the line. Brackets give the direction of the field that is absorbed. Only the main shares of the kinetic energy are given.", "The remaining notes are on the crystal's structure and ground state.", "In our tests on thirteen oxides of pentavalent V, the gap in r²SCAN was from 13% narrower than the measured one to 30% wider, and more often wider."], "caution": "Some of these results are doubtful; see the notes after them.", "values": {"infrared_active_lines": 50, "strongest_line_cm-1": 774, "its_intensity_km_per_mol": 1490, "total_intensity_km_per_mol": 7768, "highest_polar_longitudinal_frequency_cm-1": 1001, "lines": [{"frequency_cm-1": 38, "symmetry": "B3g", "relative_intensity": null, "raman_active": true, "kinetic_energy": "Ba 86%"}, {"frequency_cm-1": 39, "symmetry": "Au", "relative_intensity": null, "raman_active": false, "kinetic_energy": "Ba 50%, O 28%"}, {"frequency_cm-1": 45, "symmetry": "B1g", "relative_intensity": null, "raman_active": true, "kinetic_energy": "Ba 82%"}, {"frequency_cm-1": 46, "symmetry": "Ag", "relative_intensity": null, "raman_active": true, "kinetic_energy": "Ba 57%, O 25%, V 16%"}, {"frequency_cm-1": 48, "symmetry": "B2u (∥ b)", "relative_intensity": 6, "raman_active": false, "kinetic_energy": "Ba 50%, O 38%"}, {"frequency_cm-1": 54, "symmetry": "B3u (∥ a)", "relative_intensity": 0, "raman_active": false, "kinetic_energy": "O 42%, V 27%, Ca 20%"}, {"frequency_cm-1": 59, "symmetry": "Au", "relative_intensity": null, "raman_active": false, "kinetic_energy": "Ba 39%, O 33%, V 19%"}, {"frequency_cm-1": 66, "symmetry": "B2g", "relative_intensity": null, "raman_active": true, "kinetic_energy": "Ba 44%, O 28%, V 26%"}, {"frequency_cm-1": 74, "symmetry": "B1u (∥ c)", "relative_intensity": 1, "raman_active": false, "kinetic_energy": "Ba 35%, O 34%, V 24%"}, {"frequency_cm-1": 77, "symmetry": "B3u (∥ a)", "relative_intensity": 0, "raman_active": false, "kinetic_energy": "Ba 61%, O 18%, V 18%"}, {"frequency_cm-1": 79, "symmetry": "Ag", "relative_intensity": null, "raman_active": true, "kinetic_energy": "Ba 36%, O 33%, V 25%"}, {"frequency_cm-1": 94, "symmetry": "B2g", "relative_intensity": null, "raman_active": true, "kinetic_energy": "Ba 50%, O 31%, V 17%"}, {"frequency_cm-1": 95, "symmetry": "B3g", "relative_intensity": null, "raman_active": true, "kinetic_energy": "V 47%, O 46%", "motion": "shifts V₂O₇ groups"}, {"frequency_cm-1": 96, "symmetry": "B1u (∥ c)", "relative_intensity": 0, "raman_active": false, "kinetic_energy": "Ba 65%"}, {"frequency_cm-1": 98, "symmetry": "B1g", "relative_intensity": null, "raman_active": true, "kinetic_energy": "O 48%, V 37%", "motion": "shifts V₂O₇ groups"}, {"frequency_cm-1": 103, "symmetry": "Ag", "relative_intensity": null, "raman_active": true, "kinetic_energy": "Ba 87%"}, {"frequency_cm-1": 107, "symmetry": "B2g", "relative_intensity": null, "raman_active": true, "kinetic_energy": "Ba 64%, O 19%"}, {"frequency_cm-1": 107, "symmetry": "B1u (∥ c)", "relative_intensity": 0, "raman_active": false, "kinetic_energy": "Ba 30%, O 29%, Ca 23%"}, {"frequency_cm-1": 108, "symmetry": "B2u (∥ b)", "relative_intensity": 0, "raman_active": false, "kinetic_energy": "O 83%"}, {"frequency_cm-1": 111, "symmetry": "B3u (∥ a)", "relative_intensity": 3, "raman_active": false, "kinetic_energy": "O 39%, Ba 33%, V 22%"}, {"frequency_cm-1": 112, "symmetry": "B3g", "relative_intensity": null, "raman_active": true, "kinetic_energy": "O 73%, V 26%", "motion": "turns V₂O₇ groups"}, {"frequency_cm-1": 118, "symmetry": "Au", "relative_intensity": null, "raman_active": false, "kinetic_energy": "O 82%", "motion": "turns V₂O₇ groups"}, {"frequency_cm-1": 122, "symmetry": "B1g", "relative_intensity": null, "raman_active": true, "kinetic_energy": "O 64%, V 26%", "motion": "turns V₂O₇ groups"}, {"frequency_cm-1": 122, "symmetry": "B1u (∥ c)", "relative_intensity": 4, "raman_active": false, "kinetic_energy": "O 39%, Ba 32%, V 25%"}, {"frequency_cm-1": 130, "symmetry": "Ag", "relative_intensity": null, "raman_active": true, "kinetic_energy": "V 43%, O 43%", "motion": "shifts V₂O₇ groups"}, {"frequency_cm-1": 130, "symmetry": "B3g", "relative_intensity": null, "raman_active": true, "kinetic_energy": "O 80%"}, {"frequency_cm-1": 135, "symmetry": "B2u (∥ b)", "relative_intensity": 0, "raman_active": false, "kinetic_energy": "O 68%, V 22%", "motion": "turns V₂O₇ groups"}, {"frequency_cm-1": 137, "symmetry": "B2g", "relative_intensity": null, "raman_active": true, "kinetic_energy": "O 40%, V 32%, Ca 18%"}, {"frequency_cm-1": 137, "symmetry": "Au", "relative_intensity": null, "raman_active": false, "kinetic_energy": "O 88%", "motion": "bends V₂O₇ groups"}, {"frequency_cm-1": 140, "symmetry": "B1g", "relative_intensity": null, "raman_active": true, "kinetic_energy": "O 89%", "motion": "bends V₂O₇ groups"}, {"frequency_cm-1": 142, "symmetry": "Ag", "relative_intensity": null, "raman_active": true, "kinetic_energy": "O 35%, V 32%, Ca 20%"}, {"frequency_cm-1": 145, "symmetry": "B3u (∥ a)", "relative_intensity": 9, "raman_active": false, "kinetic_energy": "Ba 58%, O 22%"}, {"frequency_cm-1": 146, "symmetry": "B2u (∥ b)", "relative_intensity": 0, "raman_active": false, "kinetic_energy": "O 74%, V 22%", "motion": "bends V₂O₇ groups"}, {"frequency_cm-1": 148, "symmetry": "B2g", "relative_intensity": null, "raman_active": true, "kinetic_energy": "V 35%, O 32%, Ba 17%", "motion": "shifts V₂O₇ groups"}, {"frequency_cm-1": 151, "symmetry": "Au", "relative_intensity": null, "raman_active": false, "kinetic_energy": "O 70%, V 20%", "motion": "bends V₂O₇ groups"}, {"frequency_cm-1": 158, "symmetry": "Au", "relative_intensity": null, "raman_active": false, "kinetic_energy": "O 78%, V 19%", "motion": "turns V₂O₇ groups"}, {"frequency_cm-1": 166, "symmetry": "B1g", "relative_intensity": null, "raman_active": true, "kinetic_energy": "O 86%", "motion": "bends V₂O₇ groups"}, {"frequency_cm-1": 166, "symmetry": "B2u (∥ b)", "relative_intensity": 3, "raman_active": false, "kinetic_energy": "O 81%", "motion": "bends V₂O₇ groups"}, {"frequency_cm-1": 168, "symmetry": "B3g", "relative_intensity": null, "raman_active": true, "kinetic_energy": "O 89%", "motion": "bends V₂O₇ groups"}, {"frequency_cm-1": 175, "symmetry": "B1u (∥ c)", "relative_intensity": 6, "raman_active": false, "kinetic_energy": "O 45%, Ca 42%"}, {"frequency_cm-1": 177, "symmetry": "B2g", "relative_intensity": null, "raman_active": true, "kinetic_energy": "Ca 57%, O 33%"}, {"frequency_cm-1": 179, "symmetry": "Ag", "relative_intensity": null, "raman_active": true, "kinetic_energy": "Ca 55%, O 41%"}, {"frequency_cm-1": 182, "symmetry": "B3g", "relative_intensity": null, "raman_active": true, "kinetic_energy": "O 75%, Ca 19%", "motion": "bends V₂O₇ groups"}, {"frequency_cm-1": 182, "symmetry": "B3u (∥ a)", "relative_intensity": 0, "raman_active": false, "kinetic_energy": "O 45%, Ca 38%, V 16%"}, {"frequency_cm-1": 184, "symmetry": "B1g", "relative_intensity": null, "raman_active": true, "kinetic_energy": "O 80%, V 16%", "motion": "turns V₂O₇ groups"}, {"frequency_cm-1": 190, "symmetry": "B2g", "relative_intensity": null, "raman_active": true, "kinetic_energy": "O 78%", "motion": "bends V₂O₇ groups"}, {"frequency_cm-1": 202, "symmetry": "B3u (∥ a)", "relative_intensity": 0, "raman_active": false, "kinetic_energy": "O 86%", "motion": "bends V₂O₇ groups"}, {"frequency_cm-1": 203, "symmetry": "Ag", "relative_intensity": null, "raman_active": true, "kinetic_energy": "O 70%, Ca 23%", "motion": "bends V₂O₇ groups"}, {"frequency_cm-1": 204, "symmetry": "B1u (∥ c)", "relative_intensity": 5, "raman_active": false, "kinetic_energy": "O 88%", "motion": "bends V₂O₇ groups"}, {"frequency_cm-1": 216, "symmetry": "B1u (∥ c)", "relative_intensity": 0, "raman_active": false, "kinetic_energy": "O 49%, V 39%", "motion": "bends V₂O₇ groups"}, {"frequency_cm-1": 224, "symmetry": "B3u (∥ a)", "relative_intensity": 2, "raman_active": false, "kinetic_energy": "O 34%, Ca 33%, V 32%"}, {"frequency_cm-1": 230, "symmetry": "Ag", "relative_intensity": null, "raman_active": true, "kinetic_energy": "O 61%, V 34%", "motion": "bends V₂O₇ groups"}, {"frequency_cm-1": 247, "symmetry": "B2g", "relative_intensity": null, "raman_active": true, "kinetic_energy": "O 45%, Ca 30%, V 22%", "motion": "bends V₂O₇ groups"}, {"frequency_cm-1": 249, "symmetry": "Au", "relative_intensity": null, "raman_active": false, "kinetic_energy": "Ca 56%, O 39%"}, {"frequency_cm-1": 251, "symmetry": "B2u (∥ b)", "relative_intensity": 17, "raman_active": false, "kinetic_energy": "Ca 54%, O 42%"}, {"frequency_cm-1": 251, "symmetry": "B2g", "relative_intensity": null, "raman_active": true, "kinetic_energy": "O 42%, Ca 31%, V 23%"}, {"frequency_cm-1": 252, "symmetry": "Ag", "relative_intensity": null, "raman_active": true, "kinetic_energy": "Ca 49%, O 33%, V 16%"}, {"frequency_cm-1": 253, "symmetry": "B1u (∥ c)", "relative_intensity": 8, "raman_active": false, "kinetic_energy": "Ca 39%, O 34%, V 26%"}, {"frequency_cm-1": 253, "symmetry": "B3g", "relative_intensity": null, "raman_active": true, "kinetic_energy": "O 60%, Ca 35%"}, {"frequency_cm-1": 254, "symmetry": "B1g", "relative_intensity": null, "raman_active": true, "kinetic_energy": "O 76%", "motion": "bends V₂O₇ groups"}, {"frequency_cm-1": 259, "symmetry": "B3u (∥ a)", "relative_intensity": 0, "raman_active": false, "kinetic_energy": "O 43%, Ca 30%, V 27%", "motion": "bends V₂O₇ groups"}, {"frequency_cm-1": 264, "symmetry": "B1g", "relative_intensity": null, "raman_active": true, "kinetic_energy": "Ca 53%, O 45%"}, {"frequency_cm-1": 269, "symmetry": "Ag", "relative_intensity": null, "raman_active": true, "kinetic_energy": "O 49%, V 29%, Ca 21%", "motion": "bends V₂O₇ groups"}, {"frequency_cm-1": 271, "symmetry": "Au", "relative_intensity": null, "raman_active": false, "kinetic_energy": "O 91%", "motion": "bends V₂O₇ groups"}, {"frequency_cm-1": 272, "symmetry": "B2g", "relative_intensity": null, "raman_active": true, "kinetic_energy": "O 47%, V 29%, Ca 21%", "motion": "bends V₂O₇ groups"}, {"frequency_cm-1": 275, "symmetry": "B2u (∥ b)", "relative_intensity": 0, "raman_active": false, "kinetic_energy": "O 96%", "motion": "bends V₂O₇ groups"}, {"frequency_cm-1": 280, "symmetry": "B3g", "relative_intensity": null, "raman_active": true, "kinetic_energy": "O 71%, Ca 25%", "motion": "bends V₂O₇ groups"}, {"frequency_cm-1": 281, "symmetry": "B3u (∥ a)", "relative_intensity": 1, "raman_active": false, "kinetic_energy": "O 47%, Ca 34%, V 18%", "motion": "bends V₂O₇ groups"}, {"frequency_cm-1": 286, "symmetry": "B1u (∥ c)", "relative_intensity": 6, "raman_active": false, "kinetic_energy": "O 44%, Ca 38%, V 18%"}, {"frequency_cm-1": 306, "symmetry": "Au", "relative_intensity": null, "raman_active": false, "kinetic_energy": "O 82%, V 18%", "motion": "bends V₂O₇ groups"}, {"frequency_cm-1": 312, "symmetry": "B2u (∥ b)", "relative_intensity": 3, "raman_active": false, "kinetic_energy": "O 84%, V 16%", "motion": "bends V₂O₇ groups"}, {"frequency_cm-1": 346, "symmetry": "B1g", "relative_intensity": null, "raman_active": true, "kinetic_energy": "O 94%", "motion": "bends V₂O₇ groups"}, {"frequency_cm-1": 349, "symmetry": "B3g", "relative_intensity": null, "raman_active": true, "kinetic_energy": "O 94%", "motion": "bends V₂O₇ groups"}, {"frequency_cm-1": 356, "symmetry": "Au", "relative_intensity": null, "raman_active": false, "kinetic_energy": "O 90%", "motion": "bends V₂O₇ groups"}, {"frequency_cm-1": 359, "symmetry": "B2u (∥ b)", "relative_intensity": 2, "raman_active": false, "kinetic_energy": "O 90%", "motion": "bends V₂O₇ groups"}, {"frequency_cm-1": 364, "symmetry": "B1u (∥ c)", "relative_intensity": 0, "raman_active": false, "kinetic_energy": "O 90%", "motion": "bends V₂O₇ groups"}, {"frequency_cm-1": 365, "symmetry": "B3u (∥ a)", "relative_intensity": 1, "raman_active": false, "kinetic_energy": "O 87%", "motion": "bends V₂O₇ groups"}, {"frequency_cm-1": 365, "symmetry": "B3g", "relative_intensity": null, "raman_active": true, "kinetic_energy": "O 86%", "motion": "bends V₂O₇ groups"}, {"frequency_cm-1": 366, "symmetry": "B1g", "relative_intensity": null, "raman_active": true, "kinetic_energy": "O 88%", "motion": "bends V₂O₇ groups"}, {"frequency_cm-1": 374, "symmetry": "Ag", "relative_intensity": null, "raman_active": true, "kinetic_energy": "O 89%", "motion": "bends V₂O₇ groups"}, {"frequency_cm-1": 385, "symmetry": "B2g", "relative_intensity": null, "raman_active": true, "kinetic_energy": "O 82%, V 17%", "motion": "bends V₂O₇ groups"}, {"frequency_cm-1": 386, "symmetry": "Ag", "relative_intensity": null, "raman_active": true, "kinetic_energy": "O 81%", "motion": "bends V₂O₇ groups"}, {"frequency_cm-1": 386, "symmetry": "B2u (∥ b)", "relative_intensity": 0, "raman_active": false, "kinetic_energy": "O 81%, V 15%", "motion": "bends V₂O₇ groups"}, {"frequency_cm-1": 390, "symmetry": "Au", "relative_intensity": null, "raman_active": false, "kinetic_energy": "O 86%", "motion": "bends V₂O₇ groups"}, {"frequency_cm-1": 392, "symmetry": "B3g", "relative_intensity": null, "raman_active": true, "kinetic_energy": "O 81%, V 15%", "motion": "bends V₂O₇ groups"}, {"frequency_cm-1": 394, "symmetry": "B1g", "relative_intensity": null, "raman_active": true, "kinetic_energy": "O 84%", "motion": "bends V₂O₇ groups"}, {"frequency_cm-1": 397, "symmetry": "B1u (∥ c)", "relative_intensity": 2, "raman_active": false, "kinetic_energy": "O 83%, V 15%", "motion": "bends V₂O₇ groups"}, {"frequency_cm-1": 399, "symmetry": "Ag", "relative_intensity": null, "raman_active": true, "kinetic_energy": "O 93%", "motion": "bends V₂O₇ groups"}, {"frequency_cm-1": 400, "symmetry": "B3u (∥ a)", "relative_intensity": 11, "raman_active": false, "kinetic_energy": "O 80%", "motion": "bends V₂O₇ groups"}, {"frequency_cm-1": 402, "symmetry": "B2g", "relative_intensity": null, "raman_active": true, "kinetic_energy": "O 92%", "motion": "bends V₂O₇ groups"}, {"frequency_cm-1": 406, "symmetry": "B2g", "relative_intensity": null, "raman_active": true, "kinetic_energy": "O 89%", "motion": "bends V₂O₇ groups"}, {"frequency_cm-1": 413, "symmetry": "B1u (∥ c)", "relative_intensity": 2, "raman_active": false, "kinetic_energy": "O 84%", "motion": "bends V₂O₇ groups"}, {"frequency_cm-1": 419, "symmetry": "B3u (∥ a)", "relative_intensity": 2, "raman_active": false, "kinetic_energy": "O 82%, V 18%", "motion": "bends V₂O₇ groups"}, {"frequency_cm-1": 425, "symmetry": "Ag", "relative_intensity": null, "raman_active": true, "kinetic_energy": "O 87%", "motion": "bends V₂O₇ groups"}, {"frequency_cm-1": 434, "symmetry": "B2g", "relative_intensity": null, "raman_active": true, "kinetic_energy": "O 87%", "motion": "bends V₂O₇ groups"}, {"frequency_cm-1": 436, "symmetry": "B1u (∥ c)", "relative_intensity": 5, "raman_active": false, "kinetic_energy": "O 88%", "motion": "bends V₂O₇ groups"}, {"frequency_cm-1": 436, "symmetry": "B3u (∥ a)", "relative_intensity": 0, "raman_active": false, "kinetic_energy": "O 92%", "motion": "bends V₂O₇ groups"}, {"frequency_cm-1": 598, "symmetry": "B1u (∥ c)", "relative_intensity": 3, "raman_active": false, "kinetic_energy": "O 61%, V 38%", "motion": "stretches V–O symmetrically"}, {"frequency_cm-1": 602, "symmetry": "B3u (∥ a)", "relative_intensity": 6, "raman_active": false, "kinetic_energy": "O 61%, V 38%", "motion": "stretches V–O symmetrically"}, {"frequency_cm-1": 617, "symmetry": "B2g", "relative_intensity": null, "raman_active": true, "kinetic_energy": "O 64%, V 35%", "motion": "stretches V–O symmetrically"}, {"frequency_cm-1": 618, "symmetry": "Ag", "relative_intensity": null, "raman_active": true, "kinetic_energy": "O 64%, V 36%", "motion": "stretches V–O symmetrically"}, {"frequency_cm-1": 711, "symmetry": "Ag", "relative_intensity": null, "raman_active": true, "kinetic_energy": "O 71%, V 28%", "motion": "stretches V–O antisymmetrically"}, {"frequency_cm-1": 720, "symmetry": "B2g", "relative_intensity": null, "raman_active": true, "kinetic_energy": "O 70%, V 30%", "motion": "stretches V–O antisymmetrically"}, {"frequency_cm-1": 730, "symmetry": "B3u (∥ a)", "relative_intensity": 91, "raman_active": false, "kinetic_energy": "O 71%, V 28%", "motion": "stretches V–O antisymmetrically"}, {"frequency_cm-1": 774, "symmetry": "B2u (∥ b)", "relative_intensity": 100, "raman_active": false, "kinetic_energy": "O 66%, V 34%", "motion": "stretches V–O antisymmetrically"}, {"frequency_cm-1": 774, "symmetry": "Au", "relative_intensity": null, "raman_active": false, "kinetic_energy": "O 66%, V 34%", "motion": "stretches V–O antisymmetrically"}, {"frequency_cm-1": 785, "symmetry": "B1u (∥ c)", "relative_intensity": 12, "raman_active": false, "kinetic_energy": "O 69%, V 30%", "motion": "stretches V–O antisymmetrically"}, {"frequency_cm-1": 799, "symmetry": "B3g", "relative_intensity": null, "raman_active": true, "kinetic_energy": "O 68%, V 32%", "motion": "stretches V–O antisymmetrically"}, {"frequency_cm-1": 799, "symmetry": "B1g", "relative_intensity": null, "raman_active": true, "kinetic_energy": "O 68%, V 32%", "motion": "stretches V–O antisymmetrically"}, {"frequency_cm-1": 836, "symmetry": "Au", "relative_intensity": null, "raman_active": false, "kinetic_energy": "O 67%, V 33%", "motion": "stretches V–O antisymmetrically"}, {"frequency_cm-1": 839, "symmetry": "B1g", "relative_intensity": null, "raman_active": true, "kinetic_energy": "O 67%, V 33%", "motion": "stretches V–O antisymmetrically"}, {"frequency_cm-1": 840, "symmetry": "B2u (∥ b)", "relative_intensity": 48, "raman_active": false, "kinetic_energy": "O 67%, V 33%", "motion": "stretches V–O antisymmetrically"}, {"frequency_cm-1": 842, "symmetry": "B3g", "relative_intensity": null, "raman_active": true, "kinetic_energy": "O 67%, V 33%", "motion": "stretches V–O antisymmetrically"}, {"frequency_cm-1": 849, "symmetry": "Ag", "relative_intensity": null, "raman_active": true, "kinetic_energy": "O 81%, V 19%", "motion": "stretches V–O"}, {"frequency_cm-1": 851, "symmetry": "B3u (∥ a)", "relative_intensity": 9, "raman_active": false, "kinetic_energy": "O 86%", "motion": "stretches V–O"}, {"frequency_cm-1": 854, "symmetry": "B1u (∥ c)", "relative_intensity": 55, "raman_active": false, "kinetic_energy": "O 83%, V 17%", "motion": "stretches V–O"}, {"frequency_cm-1": 859, "symmetry": "B2g", "relative_intensity": null, "raman_active": true, "kinetic_energy": "O 88%", "motion": "stretches V–O"}, {"frequency_cm-1": 880, "symmetry": "B1u (∥ c)", "relative_intensity": 33, "raman_active": false, "kinetic_energy": "O 84%, V 16%", "motion": "stretches V–O"}, {"frequency_cm-1": 890, "symmetry": "Ag", "relative_intensity": null, "raman_active": true, "kinetic_energy": "O 75%, V 25%", "motion": "stretches V–O"}, {"frequency_cm-1": 897, "symmetry": "B3u (∥ a)", "relative_intensity": 1, "raman_active": false, "kinetic_energy": "O 90%", "motion": "stretches V–O"}, {"frequency_cm-1": 916, "symmetry": "B2g", "relative_intensity": null, "raman_active": true, "kinetic_energy": "O 84%, V 16%", "motion": "stretches V–O"}, {"frequency_cm-1": 926, "symmetry": "Ag", "relative_intensity": null, "raman_active": true, "kinetic_energy": "O 86%", "motion": "stretches V–O"}, {"frequency_cm-1": 928, "symmetry": "B2g", "relative_intensity": null, "raman_active": true, "kinetic_energy": "O 76%, V 24%", "motion": "stretches V–O"}, {"frequency_cm-1": 933, "symmetry": "B1u (∥ c)", "relative_intensity": 6, "raman_active": false, "kinetic_energy": "O 82%, V 18%", "motion": "stretches V–O"}, {"frequency_cm-1": 937, "symmetry": "B3u (∥ a)", "relative_intensity": 23, "raman_active": false, "kinetic_energy": "O 71%, V 29%", "motion": "stretches V–O antisymmetrically"}, {"frequency_cm-1": 962, "symmetry": "B3u (∥ a)", "relative_intensity": 25, "raman_active": false, "kinetic_energy": "O 76%, V 24%", "motion": "stretches V–O"}, {"frequency_cm-1": 968, "symmetry": "Ag", "relative_intensity": null, "raman_active": true, "kinetic_energy": "O 75%, V 25%", "motion": "stretches V–O"}, {"frequency_cm-1": 986, "symmetry": "B1u (∥ c)", "relative_intensity": 7, "raman_active": false, "kinetic_energy": "O 72%, V 28%", "motion": "stretches V–O"}, {"frequency_cm-1": 988, "symmetry": "B2g", "relative_intensity": null, "raman_active": true, "kinetic_energy": "O 73%, V 27%", "motion": "stretches V–O antisymmetrically"}]}, "structure": {"cell": {"a": 15.481, "b": 5.786, "c": 7.418}, "sites": [["Ba", "4c", 0.2131, 0.25, 0.1376], ["Ca", "4c", 0.4463, 0.25, 0.3854], ["V", "4c", 0.1436, 0.25, 0.6615], ["V", "4c", 0.441, 0.25, 0.8051], ["O", "4c", 0.0369, 0.25, 0.559], ["O", "4c", 0.2237, 0.25, 0.5135], ["O", "4c", 0.3522, 0.25, 0.9261], ["O", "8d", 0.0587, 0.5197, 0.1596], ["O", "8d", 0.1545, 0.0164, 0.7969]], "relaxed_in": "r²SCAN", "starting_structure": "a calculated one from the Materials Project"}, "ground_state": {"method": "r²SCAN", "program": "dft", "energy_above_hull_meV_per_atom": 0, "magnetic_order": "none"}, "notes_on_the_results": {"notes": ["The second strongest line, at 730 cm⁻¹, is 91% as strong as the strongest, so a small error could make them change places.", "The Born charges, as means over directions and each element's atoms, are 2.99 for Ba, 2.59 for Ca, 3.48 for V and −1.79 for O. A line's dipole needn't follow from the mean Born charges, since their principal values run from −3.92 to −0.73 for O."]}, "run_times": {"this_property": ["r²SCAN DFPT Γ-point phonons, permittivity and Born charges with their ground state (44 atoms, 18 k-points, further k-points of its own for the field's response): 2.6 min on 16 vCPUs (AMD EPYC)."]}}